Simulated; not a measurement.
{"material": "amorphous SiO₂/largely crystalline HfO₂ with an oxide layer of 75% Pr and 25% Ba", "family": "dipole layers between amorphous silica and largely crystalline hafnia", "design": {"dopant": "Ba", "codopant": "Pr", "share": 75}, "added_cations_1e14_per_cm2": {"Ba": 1.81, "Pr": 5.44}, "method": "Learned potentials made this structure. NEP89 quenched the two films, and PET-MAD relaxed them, and then, with every mass set to 25 u, melted the middle of the stack at 5000 K, held it at 3200 K for 4.5 ps, cooled it to 1400 K in 9 ps and then to 100 K, and relaxed it. r²SCAN in our DFT code at 500 eV (PAW, Γ point, dipole correction) then relaxed it for up to 12 steps, towards 0.12 eV/Å. Atoms tagged 0 stayed where the potentials put them, and those tagged 2 moved as one body. The undoped stacks' and crystalline oxides' values were calculated beforehand in our DFT code, with the same PAW files. A threshold shift is the vacuum step of a blank, which is the same stack with a layer of HfO₂, less this stack's. The learned potential is poor for open 4f shells, so it melted La in place of Pr, and only the DFT relaxation tells the two apart. There Pr is trivalent, with its 4f electrons held in the core, so their levels are left out of the gap.", "check_against_measurements": "This method missed its check: for six elements, differences between mean shifts were 0.32 V off, where 0.25 was allowed and predicting no change gives 0.44. That supports a large change's direction, and not its size. The other quantities are unchecked. No measured shift was compared for Ba. No measured shift was compared for Pr.", "limits": "There is no silicon channel, gate metal or fixed charge, and the layer was put at the interface by hand. The potentials have no explicit long-range electrostatics. PET-MAD's energies favour large dipoles more than r²SCAN's do, so it probably exaggerates differences between layers. The slab's free faces can set its gap. The melt's height is fixed by an assumed volume for each oxide, which the added thickness mostly repeats.", "note": "This is one small glass. Its step scatters from glass to glass by 0.6 to 1.2 V, depending on the layer, so only the mean of many is a prediction. A state's shares are as our DFT code divides it among the atoms, and another division would give other shares.", "caution": "Some of these results are doubtful; see the notes after them.", "zero_of_the_shifts": "The blank only adds HfO₂ to HfO₂, which should shift nothing, yet its vacuum step lies 0.26 ± 0.05 V from that of the stack with no layer, for an unknown cause. So the zero of these shifts is unsure by about that much, and those from the blank were mostly more negative than the measured ones.", "threshold_shift_of_all_cells_V": {"mean": -0.905, "standard_error": 0.081, "cells": 128, "mean_from_the_stack_with_no_layer": -0.641}, "r2SCAN": {"vacuum_step_hafnia_less_silica_eV": -1.184, "slab_gap_eV": 4.412, "highest_filled_state_shares": {"O": 0.96, "Si": 0.02, "Hf": 0.0, "Ba": 0.0, "Pr": 0.02}, "lowest_empty_state_shares": {"O": 0.45, "Si": 0.0, "Hf": 0.49, "Ba": 0.01, "Pr": 0.04}, "threshold_shift_V": -0.238, "largest_force_left_eV_per_angstrom": 0.058, "dopants": {"Ba": {"effective_coordination_number": 6.32, "oxygen_bond_angstrom": 2.805, "share_of_its_oxygens_on_Si": 0.67, "share_of_its_oxygens_on_Hf": 0.33}, "Pr": {"effective_coordination_number": 5.27, "oxygen_bond_angstrom": 2.41, "share_of_its_oxygens_on_Si": 0.46, "share_of_its_oxygens_on_Hf": 0.54}}, "Si_O_Si_bridges": 42, "oxygens_on_one_Si": 12, "O_O_bonds": 0}, "structure_from_the_learned_potentials": {"cell_angstrom": [10.5, 10.5, 30.0], "elements": "O O Si O O O O O O Si Si O Si Si Si O O O Si O O O Si O O O Si Si O O Si O O O Si O Si O O Si O O O O O Si O Si O Si Si O O Si Si Si O O O O O Si O O O O Si Si O O O O Hf Hf O Hf O O Hf O Hf O O Hf Hf O Hf O Hf O O O O O O Hf O O O O O Hf O Hf O O Hf Hf O O Hf O O O O O O O O O Hf O O O O Hf O O Hf Hf Hf O O Hf O Hf Hf O O O O O Hf O O O O O O Ba O O Pr Pr O O Pr O O Ba Pr Pr Pr", "tags": "1000010001111101010001000001111010010001110111011001110010010001001010101112121211112221212222111111221111212121222121221211221211112222222211221111111111111111111", "positions_angstrom": [[5.448, 4.308, 10.404], [2.27, 1.735, 8.615], [4.449, 5.534, 6.418], [8.019, 7.15, 5.425], [8.524, 3.012, 6.649], [9.705, 5.622, 10.418], [5.318, 6.712, 5.677], [0.569, 9.319, 8.865], [6.514, 10.289, 7.915], [3.067, 0.838, 9.727], [2.362, 7.438, 12.62], [5.754, 8.636, 9.948], [1.399, 1.222, 15.156], [1.024, 1.604, 12.092], [6.81, 8.898, 8.733], [8.469, 2.712, 13.118], [5.598, 1.404, 6.052], [8.329, 9.011, 9.366], [6.651, 0.181, 6.317], [6.735, 7.722, 7.623], [9.37, 0.597, 8.069], [7.31, 1.096, 11.212], [8.494, 4.187, 7.762], [1.124, 5.967, 8.54], [9.398, 8.479, 7.116], [2.342, 7.92, 7.394], [1.857, 1.486, 7.027], [0.172, 4.845, 9.421], [4.632, 1.167, 10.101], [2.931, 7.165, 14.166], [8.603, 1.304, 12.308], [7.057, 4.287, 8.462], [3.509, 4.05, 12.031], [2.818, 5.676, 6.324], [5.484, 4.293, 8.807], [3.505, 6.184, 16.442], [4.62, 2.615, 6.55], [8.17, 0.663, 5.88], [8.886, 5.684, 7.346], [5.226, 8.578, 11.525], [1.127, 8.414, 12.785], [6.286, 7.703, 12.33], [1.88, 10.378, 6.795], [3.696, 7.966, 11.771], [1.455, 4.126, 10.168], [1.995, 4.408, 11.665], [4.791, 5.529, 8.013], [2.222, 6.397, 15.455], [5.366, 2.317, 12.326], [1.972, 9.331, 8.029], [1.638, 6.504, 7.074], [1.128, 3.24, 12.476], [10.048, 1.285, 11.496], [5.11, 3.917, 11.964], [9.27, 1.555, 6.745], [6.573, 7.714, 6.003], [1.805, 5.956, 12.103], [0.367, 1.914, 6.468], [4.869, 4.063, 5.818], [8.556, 0.091, 13.391], [4.868, 2.918, 8.152], [9.285, 6.987, 6.464], [3.149, 9.836, 9.021], [5.997, 4.856, 12.87], [9.59, 3.572, 8.79], [6.321, 9.27, 5.53], [5.677, 1.034, 11.347], [9.541, 9.507, 8.372], [2.195, 1.075, 11.093], [3.066, 2.214, 6.23], [2.945, 1.613, 15.498], [0.346, 6.641, 6.072], [4.858, 4.236, 20.434], [8.551, 4.181, 20.516], [0.856, 8.31, 18.981], [3.129, 0.578, 23.038], [7.668, 2.609, 17.802], [8.379, 9.67, 22.559], [4.953, 9.456, 20.395], [6.628, 7.265, 24.572], [7.313, 8.775, 17.26], [4.81, 2.885, 18.73], [1.009, 7.185, 16.21], [6.489, 1.612, 19.102], [10.129, 5.826, 23.049], [3.125, 4.452, 24.523], [8.382, 3.161, 24.145], [5.135, 5.527, 18.913], [4.88, 8.413, 24.143], [6.668, 0.376, 20.864], [1.38, 6.942, 22.757], [4.878, 1.696, 22.752], [4.879, 6.944, 22.754], [3.127, 9.702, 24.506], [3.081, 3.098, 20.717], [8.241, 9.523, 20.426], [10.14, 5.451, 20.975], [9.165, 8.338, 16.62], [6.632, 8.279, 20.867], [1.557, 0.509, 18.898], [10.127, 7.264, 24.572], [3.129, 5.825, 23.049], [10.118, 3.075, 19.924], [1.323, 4.377, 20.236], [5.51, 8.321, 18.658], [6.616, 5.524, 20.998], [6.628, 5.828, 23.046], [7.268, 4.552, 17.126], [10.133, 2.011, 24.566], [8.92, 4.667, 16.204], [8.379, 8.416, 24.144], [1.052, 5.651, 18.658], [8.384, 4.42, 22.566], [1.383, 1.696, 22.747], [1.374, 9.667, 22.559], [8.57, 7.905, 19.173], [6.631, 9.708, 24.515], [3.206, 8.472, 20.352], [4.884, 9.668, 22.56], [10.134, 4.454, 24.523], [1.465, 9.666, 20.366], [3.129, 2.008, 24.572], [3.144, 0.387, 20.948], [0.686, 10.465, 15.885], [4.874, 4.418, 22.566], [4.878, 3.161, 24.147], [3.102, 5.571, 20.736], [6.629, 4.454, 24.517], [3.171, 1.692, 19.33], [6.729, 6.775, 19.409], [10.238, 7.134, 17.933], [10.062, 10.386, 20.803], [8.378, 6.945, 22.755], [10.131, 0.576, 23.039], [6.629, 2.014, 24.568], [1.379, 8.411, 24.144], [6.629, 0.579, 23.04], [3.131, 7.262, 24.575], [10.128, 9.706, 24.514], [8.38, 1.696, 22.752], [1.782, 4.908, 15.022], [7.759, 10.424, 18.58], [1.382, 3.16, 24.145], [1.379, 4.416, 22.564], [1.182, 0.901, 13.542], [6.543, 9.494, 15.703], [5.743, 3.998, 15.964], [6.748, 3.054, 20.471], [5.256, 10.14, 12.089], [6.484, 1.376, 14.756], [6.921, 6.708, 17.17], [0.479, 2.497, 15.673], [10.052, 8.95, 14.379], [10.366, 1.824, 17.841], [8.977, 6.397, 13.578], [1.944, 3.079, 18.366], [10.002, 4.332, 14.279], [8.183, 5.281, 18.907], [4.811, 0.404, 18.94], [5.669, 6.768, 14.715], [3.403, 3.675, 16.423], [3.164, 6.935, 18.68], [7.902, 6.064, 11.742]]}, "structure_after_r2SCAN": {"cell_angstrom": [10.5, 10.5, 30.0], "elements": "O O Si O O O O O O Si Si O Si Si Si O O O Si O O O Si O O O Si Si O O Si O O O Si O Si O O Si O O O O O Si O Si O Si Si O O Si Si Si O O O O O Si O O O O Si Si O O O O Hf Hf O Hf O O Hf O Hf O O Hf Hf O Hf O Hf O O O O O O Hf O O O O O Hf O Hf O O Hf Hf O O Hf O O O O O O O O O Hf O O O O Hf O O Hf Hf Hf O O Hf O Hf Hf O O O O O Hf O O O O O O Ba O O Pr Pr O O Pr O O Ba Pr Pr Pr", "tags": "1000010001111101010001000001111010010001110111011001110010010001001010101112121211112221212222111111221111212121222121221211221211112222222211221111111111111111111", "positions_angstrom": [[5.432, 4.28, 10.396], [2.27, 1.735, 8.615], [4.449, 5.534, 6.418], [8.019, 7.15, 5.425], [8.524, 3.012, 6.649], [9.682, 5.608, 10.389], [5.318, 6.712, 5.677], [0.569, 9.319, 8.865], [6.514, 10.289, 7.915], [3.072, 0.826, 9.706], [2.296, 7.352, 12.516], [5.729, 8.618, 9.915], [1.322, 0.942, 15.035], [0.974, 1.486, 12.007], [6.81, 8.898, 8.733], [8.478, 2.52, 13.074], [5.598, 1.404, 6.052], [8.325, 9.01, 9.362], [6.651, 0.181, 6.317], [6.735, 7.722, 7.623], [9.37, 0.597, 8.069], [7.289, 0.977, 11.157], [8.494, 4.187, 7.762], [1.124, 5.967, 8.54], [9.398, 8.479, 7.116], [2.342, 7.92, 7.394], [1.857, 1.486, 7.027], [0.168, 4.836, 9.411], [4.636, 1.145, 10.063], [2.796, 7.027, 14.075], [8.582, 1.125, 12.254], [7.057, 4.287, 8.462], [3.488, 3.927, 12.007], [2.818, 5.676, 6.324], [5.484, 4.293, 8.807], [3.315, 5.876, 16.296], [4.62, 2.615, 6.55], [8.17, 0.663, 5.88], [8.886, 5.684, 7.346], [5.19, 8.514, 11.484], [1.047, 8.307, 12.652], [6.257, 7.623, 12.259], [1.88, 10.378, 6.795], [3.667, 7.898, 11.733], [1.445, 4.064, 10.105], [1.977, 4.301, 11.611], [4.791, 5.529, 8.013], [2.087, 6.118, 15.261], [5.369, 2.23, 12.291], [1.972, 9.331, 8.029], [1.638, 6.504, 7.074], [1.067, 3.126, 12.375], [10.009, 1.137, 11.408], [5.093, 3.817, 11.935], [9.27, 1.555, 6.745], [6.573, 7.714, 6.003], [1.816, 5.866, 11.968], [0.367, 1.914, 6.468], [4.869, 4.063, 5.818], [8.506, -0.128, 13.286], [4.868, 2.918, 8.152], [9.285, 6.987, 6.464], [3.149, 9.836, 9.021], [6.016, 4.752, 12.815], [9.59, 3.572, 8.79], [6.321, 9.27, 5.53], [5.667, 0.954, 11.302], [9.541, 9.507, 8.372], [2.196, 1.018, 11.057], [3.066, 2.214, 6.23], [2.878, 1.188, 15.448], [0.346, 6.641, 6.072], [4.653, 3.695, 20.19], [8.339, 3.652, 20.286], [0.703, 7.834, 18.743], [2.911, 0.005, 22.804], [7.41, 2.037, 17.43], [8.161, 9.097, 22.325], [4.747, 8.943, 20.156], [6.41, 6.692, 24.338], [7.142, 8.298, 17.062], [4.596, 2.381, 18.481], [0.792, 6.802, 15.968], [6.28, 1.092, 18.831], [9.911, 5.252, 22.815], [2.907, 3.878, 24.288], [8.164, 2.588, 23.911], [4.896, 5.009, 18.683], [4.662, 7.84, 23.909], [6.456, -0.16, 20.622], [1.162, 6.369, 22.522], [4.66, 1.123, 22.518], [4.662, 6.371, 22.52], [2.909, 9.129, 24.272], [2.889, 2.553, 20.5], [8.035, 8.989, 20.207], [9.92, 4.911, 20.733], [8.99, 7.944, 16.416], [6.43, 7.743, 20.634], [1.297, 0.061, 18.69], [9.91, 6.691, 24.338], [2.911, 5.252, 22.815], [9.883, 2.549, 19.664], [1.109, 3.842, 19.98], [5.26, 7.799, 18.455], [6.392, 4.982, 20.763], [6.41, 5.255, 22.812], [7.028, 4.07, 16.876], [9.915, 1.438, 24.331], [8.696, 4.211, 16.0], [8.161, 7.842, 23.91], [0.827, 5.173, 18.419], [8.166, 3.847, 22.332], [1.165, 1.122, 22.513], [1.157, 9.094, 22.324], [8.382, 7.368, 18.946], [6.413, 9.134, 24.281], [2.99, 7.989, 20.176], [4.666, 9.095, 22.326], [9.916, 3.881, 24.289], [1.254, 9.188, 20.135], [2.911, 1.435, 24.338], [2.935, -0.117, 20.7], [0.469, 10.247, 15.735], [4.657, 3.845, 22.332], [4.66, 2.588, 23.913], [2.871, 5.023, 20.503], [6.412, 3.881, 24.283], [2.957, 1.184, 19.083], [6.498, 6.253, 19.178], [10.061, 6.695, 17.699], [9.845, 9.847, 20.601], [8.16, 6.371, 22.52], [9.913, 0.003, 22.805], [6.411, 1.441, 24.334], [1.161, 7.838, 23.909], [6.411, 0.006, 22.806], [2.914, 6.689, 24.341], [9.91, 9.132, 24.28], [8.162, 1.122, 22.518], [1.729, 4.644, 14.723], [7.574, 9.912, 18.369], [1.164, 2.587, 23.911], [1.161, 3.843, 22.33], [1.151, 0.748, 13.423], [6.354, 9.025, 15.517], [5.465, 3.549, 15.75], [6.55, 2.51, 20.199], [5.211, 10.074, 12.059], [6.276, 0.987, 14.695], [6.729, 6.237, 16.952], [0.514, 2.294, 15.555], [9.873, 8.618, 14.216], [10.178, 1.398, 17.558], [9.018, 6.265, 13.494], [1.739, 2.651, 18.199], [9.932, 4.102, 14.148], [7.897, 4.706, 18.673], [4.604, -0.106, 18.698], [5.412, 6.554, 14.598], [3.154, 3.332, 16.269], [2.932, 6.425, 18.562], [7.825, 5.98, 11.693]]}, "notes_on_the_results": {"known_limit": "Where our DFT code holds a lanthanide's 4f shell in the core, it uses pslibrary's PAW files with an added f projector. That projector was set by agreement with VASP, so a repeat in VASP isn't wholly independent. "}, "run_times": ["melt and quench of 2 cells with the learned potential PET-MAD, 64 runs (163 atoms): 4,009 to 5,451 s each on 4 vCPUs (AMD EPYC).", "r²SCAN relaxation in our DFT code, 128 runs (163 atoms): 138 to 1,197 s each on 16 vCPUs (AMD EPYC, Intel Xeon).", "HSE06 single point in our DFT code, 4 runs (163 atoms): 580 to 788 s each on 16 vCPUs (AMD EPYC)."]}